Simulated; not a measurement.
{"formula": "Ba3Au4In4", "space_group": "Immm", "property": "surface energy and work function", "of": {"face": "(1 0 0)", "termination": "Ba3Au4In4, with Ba3Au4In4 at 2.33 Å beneath it as cut"}, "method": {"name": "r²SCAN on a slab", "program": "dft", "known_error": "In our r²SCAN tests, work functions were 0.2 eV too low on average and up to 0.7 (37 faces of 16 crystals), and five elements' mean surface energies within 21% of measurement; compounds' are untested."}, "notes": ["The surface stress is rough: in our test on one face of a metal, it went from 0.8 to 1.9 N/m with the mesh and the thickness.", "The cut breaks 12.4 Ba–Au (3.35 to 3.47 Å), 6.2 Au–In (2.89 Å), 6.2 Ba–In (3.53 Å) and 3.1 In–In (3.45 Å) bonds per nm², for the two new faces together.", "The slab is bare and stoichiometric. A learned potential (PET-OMat) chose its cut and starting positions, from which r²SCAN relaxed it. A reconstruction may have been missed, and no other thickness was tried.", "The values leave out spin–orbit coupling."], "values": {"surface_energy_J_per_m2": 0.77, "work_function_eV": 3.3, "tensile_surface_stress_averaged_over_directions_N_per_m": 0.6, "outer_atoms_move_out_from_slab_middle_A": {"Ba": {"least": -0.28, "greatest": 0.13}, "Au": -0.19, "In": 0.11}}, "structure": {"cell": {"a": 4.656, "b": 8.087, "c": 16.004}, "sites": [["Ba", "2a", 0, 0, 0], ["Ba", "4j", 0.5, 0, 0.3812], ["Au", "4h", 0, 0.2025, 0.5], ["Au", "4i", 0, 0, 0.2206], ["In", "8l", 0, 0.3076, 0.324]], "relaxed_in": "r²SCAN", "starting_structure": "a calculated one from the Alexandria database", "slab": {"atoms": 55, "thickness_A": 11.6, "surface_cell": {"a": 8.09, "b": 16.0, "gamma": 90.0}}}, "ground_state": {"method": "r²SCAN", "program": "dft", "energy_above_hull_meV_per_atom": 13, "magnetic_order": "none"}, "run_times": {"this_property": ["The learned potential PET-OMat, first guess at the structure, which DFT may not use (11 atoms): 10 s on 4 vCPUs (AMD EPYC).", "The learned potential PET-OMat, screening and relaxations of candidate slabs, 4 runs (at most 112 atoms): from 42 s (1 face) to 4.7 min (13 faces) on 16 vCPUs (AMD EPYC), summing to 7.0 min.", "r²SCAN relaxation in a fixed cell, 3 runs (cell with vacuum): from 19 s (22 atoms, 40 k-points, 4 steps) to 60 s (22 atoms, 32 k-points, 5 steps) on 16 vCPUs, summing to 2.1 min.", "r²SCAN single point, 6 runs: from 11 s (11 atoms, 784 k-points) to 1.9 min (55 atoms, 28 k-points, cell with vacuum) on 16 vCPUs, summing to 6.0 min.", "Together these used 4.1 vCPU-hours.", "These runs were for 3 cuts of its faces together."]}}